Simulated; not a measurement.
{"formula": "HfGeO4", "space_group": "I4_1/a", "property": "relaxed structure and ground state", "method": {"name": "B3LYP", "program": "dft", "in_general": "The crystal is relaxed with density functional theory in a plane-wave PAW code, using B3LYP, a hybrid functional that was fitted to molecules, with a fifth of exact exchange, with spin. DFT starts from a learned potential's guess (PET-MAD or PET-OMat) where that lies near the starting structure, and from the starting structure too where the guess goes far. A few collinear magnetic orders are tried wherever a moment survives, and the relaxation keeps the starting symmetry unless such an order lowers it. All this is at 0 K, for perfectly ordered crystals, without zero-point energy, spin–orbit coupling, a Hubbard U or long-range dispersion forces. Here r²SCAN relaxes each crystal first and searches its magnetic orders. B3LYP then relaxes it again on a coarser k-mesh, and its energy is corrected to the usual mesh by the change that r²SCAN shows between the two. In HSE06, where we tested it, that leaves an error of about 2 meV per atom in an insulator, and up to 20 in a metal. Where both functionals give a crystal no moments and a gap of over 0.15 eV, and r²SCAN shows that the coarser mesh displaces its structure, that is corrected in the same way."}, "values": {"volume_Å3_per_atom": 10.59, "density_g_per_cm3": 8.24, "formation_energy_eV_per_atom": -2.755, "band_gap_eV": 6.31, "least_direct_gap_eV": 6.47, "magnetic_order": "none"}, "structure": {"origin_choice": 2, "cell": {"a": 4.888, "c": 10.633}, "sites": [["Hf", "4a", 0, 0.25, 0.125], ["Ge", "4b", 0, 0.25, 0.625], ["O", "16f", 0.1714, 0.0185, 0.2943]], "relaxed_in": "B3LYP", "starting_structure": "a measured one from the Crystallography Open Database", "before_relaxation": {"space_group": "I4_1/a", "origin_choice": 2, "cell": {"a": 4.862, "c": 10.497}, "sites": [["Hf", "4a", 0, 0.25, 0.125], ["Ge", "4b", 0, 0.25, 0.625], ["O", "16f", 0.1739, 0.0178, 0.2919]]}}, "measured": ["Measured at an unlisted temperature: a = 4.862 Å and c = 10.497 Å (Ennaciri et al., Journal of the Less Common Metals, 1986; COD 1001684). The relaxed volume is 2.4% larger. In the measured cell, the relaxed fractional coordinates put every atom within 0.03 Å of its measured place."], "notes_on_the_results": {"notes": ["Relaxed HfGeO₄: space group I4_1/a, 12 atoms in the primitive cell, 10.59 Å³ per atom, 8.24 g/cm³", "Neighbours: Hf has 8 O (4 at 2.14 and 4 at 2.28 Å) [HfO₈ triangular dodecahedron]. Ge has 4 O at 1.78 Å [GeO₄ tetrahedron, angles 103 to 122°]. O has 1 Ge at 1.78 Å and 2 Hf at 2.14 and 2.28 Å. The shortest Hf–Ge distance is 3.46 Å, Hf–Hf 3.61 Å and Ge–Ge 3.61 Å.", "Formation energy: −2.755 eV per atom, from hcp Hf (space group P6_3/mmc), Ge (space group Fd-3m) and O₂ molecules.", "Magnetism: no moments.", "r²SCAN had relaxed the crystal to 10.33 Å³ per atom.", "Band gap (B3LYP): 6.31 eV, indirect, from Γ to a point near k = (0.56, 0.14, 0). The least direct gap is 6.47 eV, at Γ. On this structure r²SCAN's gap is 4.86 eV, and its least direct gap is 5.01 eV. Here k is in the reciprocal axes of the conventional cell."]}, "run_times": {"this_calculation": ["r²SCAN single point, 4 runs (12 atoms): from 4 s (32 k-points) to 16 s (432 k-points) on 4 vCPUs, summing to 36 s.", "r²SCAN relaxation (12 atoms, 75 k-points, 5 steps): 4 s on 16 vCPUs (AMD EPYC).", "B3LYP relaxation (12 atoms, 32 k-points, 5 steps): 31 s on 16 vCPUs (Intel Xeon).", "r²SCAN single point with band energies, 3 runs (12 atoms, 75 k-points): from 8 s (bands at 30 k-points) to 11 s (bands at 81 k-points) on 4 vCPUs (AMD EPYC), summing to 28 s.", "B3LYP single point with band energies (12 atoms, 4×4×4 k-mesh, bands at 2 k-points): 16 s on 16 vCPUs (Intel Xeon).", "Together these used 18 vCPU-minutes."]}}